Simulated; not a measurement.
{"formula": "La2N", "space_group": "R-3m", "property": "magnetic moments under pressure", "method": {"name": "r²SCAN+rVV10, from cells of slightly less and more volume with the shape and atoms relaxed, at 0 K", "program": "dft", "known_error": "In our tests of r²SCAN on three strongly magnetic metals, the net moment's fall with pressure was within 12% of the measured one in two of them, but three times too small in YFe₂, and in 29 crystals whose d ln m/d ln V was 1 or more, another meta-GGA found no magnetic order in half, and typically differed by a factor of two in the rest."}, "notes": ["Its molecules, chains or layers are only weakly bound to one another, so the modulus, and any slope per GPa, is rough.", "The remaining notes are on the crystal's structure and ground state.", "r²SCAN+rVV10 can give a metal moments that are too large, or that the real one lacks, and can choose the wrong order."], "caution": "The crystal's structure or ground state is in some doubt; see the notes after the results.", "values": {"log_moment_slope_with_log_volume": -0.13, "hydrostatic_bulk_modulus_GPa": 48.2}, "structure": {"cell": {"a": 3.718, "c": 19.615}, "sites": [["La", "6c", 0, 0, 0.2614], ["N", "3a", 0, 0, 0]], "relaxed_in": "r²SCAN+rVV10", "starting_structure": "a calculated one from the Alexandria database"}, "ground_state": {"method": "r²SCAN+rVV10", "program": "dft", "energy_above_hull_meV_per_atom": 27, "magnetic_order": "ferromagnetic"}, "notes_on_the_results": {"notes": ["With 2% less and more volume (steps of 0.02 in ln V), and the shape and atoms relaxed, in the same magnetic order, the pressure changes by +0.99 and −0.93 GPa, which is a bulk modulus of 48.2 GPa. Each 1% of volume changes a by 0.29% and c by 0.41%.", "The integral of the spin density's size, which is 0.41 μB per atom, changes by +0.43% when squeezed and by −0.10% when stretched, so d ln m/d ln V is −0.13. The net moment changes by 0.000 and +0.002 μB per formula unit.", "The remaining notes are on the crystal's structure and ground state.", "A distortion to a lower symmetry shifts atoms by up to 0.03 Å, which is averaged out in the structure that is given."]}, "run_times": {"this_property": ["r²SCAN+rVV10 relaxation in a fixed cell, 5 runs (3 atoms, 2,916 k-points, spin-polarised): from 29 s (1 step) to 46 s (3 steps) on 16 vCPUs (AMD EPYC), summing to 3.1 min."]}}